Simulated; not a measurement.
{"formula": "Pb2NiWO6", "space_group": "Fm-3m", "property": "orbital make-up of the electronic states", "method": {"name": "r²SCAN+U (U = 2.4 eV on Ni and 3 eV on W), with Löwdin's projections of the states", "program": "our DFT code", "known_error": "In our tests on eleven compounds of Cr to Ni, VASP's U, which acts on other orbitals than our DFT code's, gave the d states 1 to 9 points more of the valence edge, in one made the lowest empty state another band's, and moved the d states' centre up by up to 0.4 eV and the anion's p down by up to 0.6 in the five where those were compared, while another choice of orbitals often changes a share by 10 to 60% of itself."}, "notes": ["Our DFT code projects the states on free atoms' orbitals, made orthogonal by Löwdin's method, and our own script averages over energy, so counts and shares are approximate.", "A shell's centre is the mean energy of the middle 80% of its filled states, over all its element's atoms, and its marks are the means around their 10% and 90% points. Its count includes its share of the bonds, so a formally empty shell has one too.", "What a shell has below the lowest energy that is counted, as in the 2s bands of N, O and F, is left out, so its count can be short.", "Energies are from the valence-band top, and states are counted down to −12 eV, or −17 for Pb 6s. A shell may have gaps between its marks, so its centre is a mean and needn't be a level. Weight in a distant band can pull a mark far out, and the centre too.", "The U lowers the filled states of the shell that it acts on and raises the empty ones, so these figures depend on its size.", "The shares of the highest filled and the lowest empty state are means over any states that are degenerate with them. Those within 0.3 eV can differ, since a flatter band nearby can outweigh that state.", "The rest of the states lies in shells that aren't named, such as most elements' outer s, or in no orbital, as between the atoms. Most metals' empty p shells aren't projected on, so their neighbours' counts and shares take in part of that weight.", "These states are calculated without spin–orbit coupling, which would split Pb 6p and W 5d.", "The remaining notes are on the crystal's structure and ground state.", "In our tests on oxides of divalent Mn or Ni, the gap in r²SCAN with a U was mostly too narrow, by up to 1.8 eV.", "With spin–orbit coupling a gap in r²SCAN+U is usually too narrow, so it needn't be nearer the real one than the gap without.", "r²SCAN+U can choose the wrong magnetic order, or give one to a crystal that really has none."], "structure": {"cell": {"a": 7.954}, "sites": [["Pb", "8c", 0.25, 0.25, 0.25], ["Ni", "4a", 0, 0, 0], ["W", "4b", 0.5, 0.5, 0.5], ["O", "24e", 0.2587, 0, 0]], "relaxed_in": "r²SCAN+U (U = 2.4 eV on Ni and 3 eV on W)", "starting_structure": "a calculated one from the Materials Cloud three-dimensional crystals database, as copied in the data set Massive Atomic Diversity"}, "values": {"filled_shells": {"Pb 6s": {"electrons_per_atom": 1.9, "centre_eV": -5.66, "lower_mark_eV": -7.5, "upper_mark_eV": -1.1}, "Pb 6p": {"electrons_per_atom": 0.8, "centre_eV": -3.35, "lower_mark_eV": -5.5, "upper_mark_eV": -1.0}, "Ni 3d": {"electrons_per_atom": 8.2, "centre_eV": -2.33, "lower_mark_eV": -5.0, "upper_mark_eV": -0.4}, "W 5d": {"electrons_per_atom": 3.0, "centre_eV": -4.43, "lower_mark_eV": -6.5, "upper_mark_eV": -2.1}, "O 2p": {"electrons_per_atom": 5.0, "centre_eV": -2.43, "lower_mark_eV": -5.5, "upper_mark_eV": -0.4}}, "shares_within_0.3_eV_of_the_valence_band_top_percent": {"O 2p": 68, "Ni 3d": 21, "Pb 6s": 8, "Pb 6p": 1, "W 5d": 1, "the rest": 1}, "shares_within_0.3_eV_of_the_conduction_band_bottom_percent": {"W 5d": 58, "Pb 6p": 24, "O 2p": 15, "Ni 3d": 1, "the rest": 3}, "shares_of_the_highest_filled_state_percent": {"O 2p": 74, "Pb 6s": 24, "the rest": 1}, "shares_of_the_lowest_empty_state_percent": {"W 5d": 66, "Pb 6p": 22, "O 2p": 8, "Ni 3d": 2, "the rest": 1}}, "ground_state": {"method": "r²SCAN+U", "program": "our DFT code", "energy_above_hull_meV_per_atom": 39, "magnetic_order": "antiferromagnetic"}, "run_times": {"this_property": ["Our DFT code, r²SCAN+U single point with density of states (20 atoms, 6×6×6 k-mesh, 12×12×12 k-mesh for the density of states, spin-polarised): 1.7 min on 16 vCPUs (AMD EPYC)."]}}